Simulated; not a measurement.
{"material": "amorphous SiO₂/largely crystalline HfO₂ with an oxide layer of 50% Ge and 50% Mo", "family": "dipole layers between amorphous silica and largely crystalline hafnia", "design": {"dopant": "Mo", "codopant": "Ge", "share": 50}, "added_cations_1e14_per_cm2": {"Ge": 3.63, "Mo": 3.63}, "method": "Learned potentials made this structure. NEP89 quenched the two films, and PET-MAD relaxed them, and then, with every mass set to 25 u, melted the middle of the stack at 5000 K, held it at 3200 K for 4.5 ps, cooled it to 1400 K in 9 ps and then to 100 K, and relaxed it. r²SCAN at 500 eV (PAW, Γ point, dipole correction) then relaxed it for up to 12 steps, towards 0.12 eV/Å. Atoms tagged 0 stayed where the potentials put them, and those tagged 2 moved as one body. The undoped stacks' and crystalline oxides' values were calculated beforehand in the DFT code, with the same PAW files. A threshold shift is the vacuum step of a blank, which is the same stack with a layer of HfO₂, less this stack's.", "check_against_measurements": "This method missed its check: for six elements, differences between mean shifts were 0.32 V off, where 0.25 was allowed and predicting no change gives 0.44. That supports a large change's direction, and not its size. The other quantities are unchecked. No measured shift was compared for Ge. No measured shift was compared for Mo.", "limits": "There is no silicon channel, gate metal or fixed charge, and the layer was put at the interface by hand. The potentials have no explicit long-range electrostatics. PET-MAD's energies favour large dipoles more than r²SCAN's do, so it probably exaggerates differences between layers. The slab's free faces can set its gap. The melt's height is fixed by an assumed volume for each oxide, which the added thickness mostly repeats.", "note": "This is one small glass. Its step scatters from glass to glass by 0.6 to 1.2 V, depending on the layer, so only the mean of many is a prediction. A state's shares are as the DFT code divides it among the atoms, and another division would give other shares.", "zero_of_the_shifts": "The blank only adds HfO₂ to HfO₂, which should shift nothing, yet its vacuum step lies 0.26 ± 0.05 V from that of the stack with no layer, for an unknown cause. So the zero of these shifts is unsure by about that much, and those from the blank were mostly more negative than the measured ones.", "threshold_shift_of_all_cells_V": {"mean": -0.362, "standard_error": 0.067, "cells": 127, "mean_from_the_stack_with_no_layer": -0.097}, "r2SCAN": {"vacuum_step_hafnia_less_silica_eV": -0.485, "slab_gap_eV": 1.849, "highest_filled_state_shares": {"O": 0.95, "Si": 0.0, "Hf": 0.05, "Mo": 0.0, "Ge": 0.0}, "lowest_empty_state_shares": {"O": 0.38, "Si": 0.03, "Hf": 0.0, "Mo": 0.59, "Ge": 0.0}, "threshold_shift_V": -1.103, "largest_force_left_eV_per_angstrom": 0.09, "dopants": {"Ge": {"effective_coordination_number": 3.93, "oxygen_bond_angstrom": 1.75, "share_of_its_oxygens_on_Si": 0.06, "share_of_its_oxygens_on_Hf": 0.88}, "Mo": {"effective_coordination_number": 4.11, "oxygen_bond_angstrom": 1.792, "share_of_its_oxygens_on_Si": 0.5, "share_of_its_oxygens_on_Hf": 0.22}}, "Si_O_Si_bridges": 43, "oxygens_on_one_Si": 10, "O_O_bonds": 0}, "structure_from_the_learned_potentials": {"cell_angstrom": [10.5, 10.5, 30.0], "elements": "O Si O O Si O O O O O O O Si Si O O Si Si O O Si O O O O O O Si Si O Si Si O Si Si Si O Si O O O Si Si O O O O O Si Si O O Si Si O O O O O O Si O O O O Si O O O O Si O O O O Hf O O Hf O O O O O O O Hf O O O O O O Hf O O O O Hf O O O Hf Hf O O Hf Hf O O O O O O O O Hf O Hf O Hf Hf O Hf O Hf O Hf O Hf Hf O Hf O O Hf O Hf Hf O O Hf O Hf O Mo O O O O Ge Ge O Mo Ge O O O O Mo O Mo O O O Ge O O O O O O", "tags": "1110101000100111000001001001111110110001010111110001001000010100101100101222221122111122212121221122121111222111111212221222212121112121222112111111111111111111111111111111", "positions_angstrom": [[2.393, 5.177, 10.391], [3.398, 8.467, 11.651], [10.356, 1.522, 10.676], [10.174, 3.996, 5.243], [4.656, 2.073, 11.178], [6.128, 1.006, 5.721], [5.59, 1.272, 10.16], [4.032, 7.667, 8.345], [0.287, 7.834, 7.559], [8.171, 8.088, 7.909], [3.408, 1.323, 11.852], [9.475, 1.37, 5.635], [5.433, 10.312, 6.616], [3.002, 3.958, 9.476], [9.872, 8.698, 9.898], [8.607, 10.316, 11.574], [9.619, 8.668, 8.309], [2.504, 10.096, 6.877], [2.319, 4.42, 5.622], [2.261, 8.677, 6.075], [0.765, 8.012, 6.015], [6.974, 6.932, 10.038], [1.303, 0.606, 6.504], [10.314, 9.224, 5.404], [8.652, 7.66, 11.945], [5.412, 8.695, 6.298], [7.575, 3.194, 5.545], [1.768, 4.991, 11.908], [2.988, 0.543, 13.216], [4.24, 3.395, 10.356], [7.39, 6.733, 11.604], [8.777, 1.265, 10.889], [10.099, 4.063, 9.83], [4.936, 7.294, 7.041], [4.946, 6.275, 13.118], [0.581, 2.936, 10.46], [6.409, 2.52, 7.848], [6.594, 1.3, 8.909], [6.242, 6.45, 7.488], [1.854, 2.791, 9.459], [8.523, 5.543, 8.467], [9.464, 8.955, 11.435], [10.264, 0.127, 6.288], [8.092, 1.227, 9.433], [0.989, 3.563, 11.884], [3.054, 9.468, 12.856], [6.688, 6.338, 17.344], [4.388, 9.152, 10.513], [9.132, 2.937, 5.952], [0.816, 5.0, 5.876], [6.099, 10.469, 8.098], [0.712, 6.185, 12.301], [6.217, 2.586, 6.222], [9.75, 4.507, 8.341], [2.256, 8.149, 10.488], [9.269, 3.171, 7.556], [0.504, 5.069, 7.474], [4.152, 6.164, 6.164], [0.719, 6.55, 5.311], [5.12, 4.114, 17.729], [3.755, 4.588, 6.395], [2.817, 4.827, 13.104], [2.544, 9.824, 8.469], [3.454, 4.271, 7.958], [0.167, 8.957, 12.539], [7.463, 6.754, 8.48], [5.654, 2.358, 12.431], [8.116, 2.527, 11.676], [3.888, 0.28, 6.475], [4.923, 3.544, 5.896], [3.303, 8.704, 9.34], [9.679, 10.195, 7.751], [8.922, 5.576, 18.585], [2.817, 2.435, 22.737], [0.092, 2.427, 22.931], [4.222, 7.676, 23.227], [2.85, 0.678, 24.688], [8.101, 0.679, 24.688], [3.196, 2.414, 20.654], [9.165, 0.642, 21.11], [0.085, 5.923, 22.936], [8.095, 4.178, 24.702], [6.812, 2.435, 16.697], [4.236, 4.1, 21.126], [3.538, 9.115, 16.201], [1.12, 0.28, 17.684], [9.468, 4.174, 23.227], [2.845, 4.175, 24.697], [0.411, 0.672, 24.746], [10.282, 9.536, 19.41], [2.809, 5.921, 22.74], [0.222, 2.122, 16.018], [8.059, 5.921, 22.741], [8.512, 5.932, 20.445], [8.068, 2.437, 22.741], [0.092, 9.422, 22.928], [4.242, 0.815, 20.988], [6.686, 10.364, 19.932], [1.559, 2.426, 24.319], [8.098, 7.674, 24.692], [4.624, 0.859, 17.701], [5.657, 7.681, 24.757], [10.1, 5.685, 16.788], [9.964, 9.476, 17.245], [6.754, 4.921, 19.972], [3.16, 3.4, 15.471], [4.221, 4.178, 23.226], [6.81, 2.429, 24.324], [5.338, 9.426, 22.935], [5.302, 8.747, 18.327], [3.756, 6.007, 19.276], [9.316, 4.194, 21.114], [4.439, 6.068, 14.62], [10.399, 7.588, 17.23], [2.792, 9.361, 19.592], [0.407, 7.675, 24.752], [8.571, 2.371, 15.757], [5.661, 0.678, 24.749], [9.473, 7.672, 23.224], [5.654, 4.178, 24.755], [6.801, 0.764, 17.932], [4.227, 0.68, 23.223], [2.846, 7.674, 24.694], [6.805, 5.927, 24.327], [5.342, 2.43, 22.934], [8.57, 2.44, 20.487], [5.335, 5.929, 22.94], [8.441, 9.356, 20.45], [2.816, 9.425, 22.738], [0.922, 2.506, 17.964], [7.048, 4.331, 17.873], [9.792, 2.452, 18.958], [1.558, 9.422, 24.319], [6.22, 10.099, 16.058], [8.068, 9.425, 22.739], [5.11, 5.878, 20.628], [0.404, 4.173, 24.753], [9.478, 0.674, 23.221], [6.808, 9.426, 24.321], [1.539, 1.431, 20.019], [1.519, 1.048, 13.602], [1.554, 5.922, 24.323], [8.628, 0.677, 17.008], [4.701, 9.449, 20.116], [0.026, 9.722, 15.312], [2.786, 4.991, 15.042], [2.986, 5.737, 16.755], [2.795, 3.286, 18.784], [4.57, 7.758, 21.147], [6.991, 7.467, 20.044], [1.383, 10.283, 19.377], [6.744, 7.769, 18.258], [6.293, 7.136, 12.728], [6.947, 3.683, 12.574], [3.576, 4.768, 18.078], [7.848, 5.171, 11.846], [3.988, 0.806, 14.493], [3.834, 7.046, 12.231], [8.63, 4.279, 16.419], [4.499, 10.48, 16.106], [8.067, 8.988, 18.198], [0.353, 7.42, 13.649], [1.795, 7.573, 14.494], [7.12, 2.437, 19.158], [9.349, 7.652, 21.099], [0.191, 0.836, 14.687], [5.458, 4.802, 12.586], [9.163, 1.413, 14.083], [9.603, 6.867, 14.732], [0.794, 4.434, 17.661], [7.443, 3.538, 14.193], [0.998, 5.122, 15.112]]}, "structure_after_r2SCAN": {"cell_angstrom": [10.5, 10.5, 30.0], "elements": "O Si O O Si O O O O O O O Si Si O O Si Si O O Si O O O O O O Si Si O Si Si O Si Si Si O Si O O O Si Si O O O O O Si Si O O Si Si O O O O O O Si O O O O Si O O O O Si O O O O Hf O O Hf O O O O O O O Hf O O O O O O Hf O O O O Hf O O O Hf Hf O O Hf Hf O O O O O O O O Hf O Hf O Hf Hf O Hf O Hf O Hf O Hf Hf O Hf O O Hf O Hf Hf O O Hf O Hf O Mo O O O O Ge Ge O Mo Ge O O O O Mo O Mo O O O Ge O O O O O O", "tags": "1110101000100111000001001001111110110001010111110001001000010100101100101222221122111122212121221122121111222111111212221222212121112121222112111111111111111111111111111111", "positions_angstrom": [[2.476, 5.188, 10.416], [3.538, 8.507, 11.648], [10.426, 1.527, 10.61], [10.174, 3.996, 5.243], [4.78, 2.149, 11.203], [6.128, 1.006, 5.721], [5.607, 1.278, 10.159], [4.032, 7.667, 8.345], [0.287, 7.834, 7.559], [8.171, 8.088, 7.909], [3.568, 1.399, 11.917], [9.475, 1.37, 5.635], [5.433, 10.312, 6.616], [3.077, 3.973, 9.497], [9.922, 8.72, 9.887], [8.69, 10.347, 11.575], [9.619, 8.668, 8.309], [2.504, 10.096, 6.877], [2.319, 4.42, 5.622], [2.261, 8.677, 6.075], [0.765, 8.012, 6.015], [7.013, 6.948, 10.044], [1.303, 0.606, 6.504], [10.314, 9.224, 5.404], [8.764, 7.689, 11.927], [5.412, 8.695, 6.298], [7.575, 3.194, 5.545], [1.872, 4.984, 11.941], [3.23, 0.581, 13.276], [4.352, 3.45, 10.352], [7.5, 6.765, 11.592], [8.851, 1.286, 10.865], [10.16, 4.066, 9.816], [4.936, 7.294, 7.041], [5.087, 6.307, 13.091], [0.652, 2.95, 10.457], [6.409, 2.52, 7.848], [6.594, 1.3, 8.909], [6.242, 6.45, 7.488], [1.947, 2.795, 9.489], [8.523, 5.543, 8.467], [9.561, 8.995, 11.435], [10.264, 0.127, 6.288], [8.094, 1.244, 9.443], [1.062, 3.571, 11.887], [3.279, 9.514, 12.865], [7.057, 6.437, 17.426], [4.474, 9.18, 10.459], [9.132, 2.937, 5.952], [0.816, 5.0, 5.876], [6.099, 10.469, 8.098], [0.825, 6.188, 12.319], [6.217, 2.586, 6.222], [9.75, 4.507, 8.341], [2.338, 8.195, 10.541], [9.269, 3.171, 7.556], [0.504, 5.069, 7.474], [4.152, 6.164, 6.164], [0.719, 6.55, 5.311], [5.482, 4.224, 17.702], [3.755, 4.588, 6.395], [2.945, 4.84, 13.115], [2.544, 9.824, 8.469], [3.454, 4.271, 7.958], [0.277, 9.0, 12.521], [7.463, 6.754, 8.48], [5.832, 2.426, 12.407], [8.28, 2.566, 11.69], [3.888, 0.28, 6.475], [4.923, 3.544, 5.896], [3.335, 8.727, 9.345], [9.679, 10.195, 7.751], [9.292, 5.674, 18.633], [3.274, 2.58, 22.775], [0.548, 2.572, 22.97], [4.678, 7.822, 23.265], [3.306, 0.823, 24.726], [8.558, 0.824, 24.726], [3.597, 2.564, 20.697], [9.565, 0.793, 21.148], [0.542, 6.068, 22.974], [8.552, 4.323, 24.74], [7.12, 2.497, 16.754], [4.664, 4.238, 21.157], [3.924, 9.125, 16.246], [1.496, 0.404, 17.703], [9.925, 4.319, 23.265], [3.302, 4.32, 24.735], [0.867, 0.817, 24.784], [10.662, 9.679, 19.45], [3.265, 6.066, 22.778], [0.507, 2.24, 16.067], [8.515, 6.066, 22.78], [8.931, 6.047, 20.499], [8.524, 2.582, 22.779], [0.548, 9.567, 22.966], [4.657, 0.979, 21.017], [7.064, 10.463, 20.01], [2.015, 2.571, 24.357], [8.554, 7.82, 24.73], [4.948, 0.919, 17.734], [6.113, 7.826, 24.795], [10.392, 5.787, 16.843], [10.302, 9.59, 17.301], [7.179, 4.981, 20.057], [3.356, 3.442, 15.481], [4.678, 4.323, 23.264], [7.266, 2.574, 24.362], [5.794, 9.571, 22.973], [5.694, 8.882, 18.404], [4.252, 6.158, 19.266], [9.752, 4.317, 21.155], [4.601, 6.136, 14.6], [10.701, 7.699, 17.234], [3.158, 9.507, 19.657], [0.863, 7.82, 24.79], [8.85, 2.47, 15.784], [6.118, 0.823, 24.787], [9.93, 7.818, 23.262], [6.111, 4.323, 24.794], [7.131, 0.839, 17.978], [4.684, 0.825, 23.261], [3.302, 7.82, 24.732], [7.262, 6.072, 24.365], [5.799, 2.575, 22.972], [8.936, 2.579, 20.536], [5.791, 6.074, 22.979], [8.839, 9.502, 20.521], [3.272, 9.57, 22.777], [1.282, 2.64, 18.003], [7.394, 4.407, 17.948], [10.158, 2.571, 19.003], [2.014, 9.567, 24.357], [6.556, 10.178, 16.062], [8.524, 9.57, 22.778], [5.548, 6.018, 20.671], [0.86, 4.318, 24.791], [9.935, 0.819, 23.26], [7.264, 9.572, 24.359], [1.949, 1.576, 20.038], [1.78, 1.109, 13.678], [2.01, 6.067, 24.361], [8.948, 0.766, 17.048], [5.063, 9.585, 20.182], [0.318, 9.831, 15.364], [3.001, 5.043, 15.073], [3.268, 5.774, 16.773], [3.162, 3.454, 18.829], [4.971, 7.888, 21.188], [7.359, 7.526, 20.118], [1.76, 10.43, 19.398], [7.113, 7.869, 18.34], [6.425, 7.186, 12.722], [7.133, 3.736, 12.594], [3.963, 4.903, 18.112], [7.995, 5.218, 11.831], [4.271, 0.818, 14.517], [3.981, 7.071, 12.187], [8.926, 4.37, 16.46], [4.834, 10.525, 16.141], [8.428, 9.087, 18.268], [0.509, 7.47, 13.632], [1.966, 7.664, 14.436], [7.486, 2.517, 19.199], [9.748, 7.787, 21.132], [0.46, 0.948, 14.764], [5.613, 4.842, 12.58], [9.441, 1.506, 14.12], [9.784, 6.973, 14.756], [1.106, 4.553, 17.704], [7.656, 3.604, 14.211], [1.216, 5.225, 15.148]]}, "run_times": ["melt and quench of 2 cells with the learned potential PET-MAD, 64 runs (172 atoms): 2,213 to 8,244 s each on 4 vCPUs (AMD EPYC, Intel Xeon).", "r²SCAN relaxation, 128 runs (172 atoms): 115 to 1,035 s each on 16 vCPUs (AMD EPYC, Intel Xeon).", "HSE06 single point, 4 runs (172 atoms): 483 to 725 s each on 16 vCPUs (AMD EPYC, Intel Xeon)."]}